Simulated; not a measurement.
{"formula": "Y2PTe", "space_group": "R3m", "property": "plasma frequency and Fermi velocity", "method": {"name": "r²SCAN+rVV10", "program": "The DFT code and BoltzTraP2 26.3.1", "known_error": "In our tests on 28 metals, its plasma frequencies missed the measured ones by 13% in the median and were mostly too high, most of all in the magnets Fe and FeSn, at 1.7 and 2.6 times the measured."}, "notes": ["BoltzTraP2 interpolated the bands from 213 irreducible k-points. The sums over the Fermi surface are at 300 K, without spin–orbit coupling. The plasma frequency is Drude's, unscreened. All electrons are taken to have one mean free path λ, which isn't calculated. Correlations that make electrons heavier are left out."], "caution": "The crystal's structure or ground state is in some doubt; see the notes after the results.", "values": {"plasma_frequency_eV": 3.05, "rms_fermi_velocity_1e5_m_per_s": 4.3, "resistivity_times_mean_free_path_1e-16_ohm_m2": 23.8, "lowest_plasma_frequency_eV": 1.27, "highest_plasma_frequency_eV": 3.62, "resistivity_times_mean_free_path_along_best_axis_1e-16_ohm_m2": 17.3, "resistivity_times_mean_free_path_along_worst_axis_1e-16_ohm_m2": 96.3}, "structure": {"cell": {"a": 4.065, "c": 21.635}, "sites": [["Y", "3a", 0, 0, 0], ["Y", "3a", 0, 0, 0.1936], ["P", "3a", 0, 0, 0.5948], ["Te", "3a", 0, 0, 0.7641]], "relaxed_in": "r²SCAN+rVV10", "starting_structure": "a calculated one from the Alexandria database"}, "ground_state": {"method": "r²SCAN+rVV10", "program": "dft", "energy_above_hull_meV_per_atom": 56, "magnetic_order": "none"}, "notes_on_the_results": {"notes": ["The plasma frequency is 3.62 eV in the ab plane and 1.27 along c, with a root mean square of 3.05. On their own k-mesh, these sums have 0.50 states per eV and atom at the Fermi level.", "The resistivity times λ is 17.3 × 10⁻¹⁶ Ω m² in the ab plane and 96.3 along c, with a harmonic mean of 23.8.", "The remaining notes are on the crystal's structure and ground state.", "The crystal lies 56 meV per atom above another structure of this formula, one built by analogy with a form of Y₂CTe, in space group P6_3/mmc."]}, "run_times": {"this_property": ["r²SCAN+rVV10 single point with band energies, 3 runs (4 atoms, 500 k-points): from 15 s (bands at 213 k-points) to 34 s (bands at 320 k-points) on 4 vCPUs (Intel Xeon), summing to 65 s.", "BoltzTraP2, band interpolation and Boltzmann transport, 2 runs (4 atoms, 1 band): 2 s (98 irreducible k-points) and 2 s (213 irreducible k-points) on 4 vCPUs (AMD EPYC).", "Together these used 4.6 vCPU-minutes."]}}